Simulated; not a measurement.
{"formula": "Sc5TiC4", "space_group": "C2/m", "property": "relaxed structure and formation energy", "method": {"name": "r²SCAN", "program": "dft", "known_error": "On alloys and other crystals with few anions or none in our tests, it missed measured formation enthalpies by 0.05 eV per atom and volumes by 1.5% on average. Its competing phases and elements may have used any of our builds. Put on one zero, their energies agreed within 0.13 meV per atom in nine of ten, but about one magnetic run in fifty ended in another state."}, "notes": ["A learned potential took the relaxation's first steps, and DFT finished it. No distortion of lower symmetry was looked for, except any that an order of spins or orbitals brings, so the crystal may be unstable against one.", "The hull is built from a list of measured and predicted phases of these elements, in the same method. Most of those were relaxed by a learned potential and then loosely by DFT, which in a few left the potential's cell as it was.", "In our tests the cohesive energies of 22 transition metals missed by 0.4 eV per atom on average, and a compound carries its elements' errors in proportion.", "The states at the Fermi level are averaged over about 0.1 eV.", "A label such as Sc1 counts that element's sites, in the structure's order.", "Our list of phases has no other structure of this formula, so none was compared.", "r²SCAN can give a metal moments that are too large, or that the real one lacks, and can choose the wrong order."], "caution": "Some of these results are doubtful; see the notes after them.", "structure": {"cell": {"a": 14.24, "b": 3.271, "c": 6.566, "beta": 102.77}, "sites": [["Sc", "2a", 0, 0, 0], ["Sc", "4i", 0.3339, 0, 0.6458], ["Sc", "4i", 0.3429, 0, 0.1927], ["Ti", "2c", 0, 0, 0.5], ["C", "4i", 0.1636, 0, 0.5845], ["C", "4i", 0.4984, 0, 0.7457]], "relaxed_in": "r²SCAN", "before_relaxation": {"source": "a calculated one from the Alexandria database", "space_group": "C2/m", "cell": {"a": 14.266, "b": 3.274, "c": 6.571, "beta": 102.9}, "sites": [["Sc", "2a", 0, 0, 0], ["Sc", "4i", 0.3339, 0, 0.6461], ["Sc", "4i", 0.3426, 0, 0.1907], ["Ti", "2c", 0, 0, 0.5], ["C", "4i", 0.1638, 0, 0.5859], ["C", "4i", 0.4984, 0, 0.7456]]}}, "values": {"formation_energy_eV_per_atom": -0.621, "energy_above_hull_meV_per_atom": 61, "cohesive_energy_eV_per_atom": 6.15, "band_gap_eV": 0.0, "states_at_fermi_level_per_eV_per_atom": 0.2, "unenhanced_sommerfeld_coefficient_mJ_per_K2_per_mol_of_atoms": 0.48, "density_g_per_cm3": 3.57, "volume_Å3_per_atom": 14.91, "magnetic_order": "ferromagnetic", "kind_of_order_is_decided_in_this_method": false, "net_moment_μB_per_formula_unit": 1.07, "dimensions_of_bonding": 3, "is_polar": false, "nearest_neighbours_Å": {"Sc–C": 2.21, "Ti–C": 2.27}, "neighbours": {"Sc1": "4 C at 2.33 Å, 10 Sc (4 at 3.25, 2 at 3.27 and 4 at 3.35 Å) and 2 Ti at 3.28 Å", "Sc2": "4 C (2 at 2.23, 1 at 2.29 and 1 at 2.37 Å), 10 Sc at 3.01 to 3.56 Å and 2 Ti at 3.19 Å", "Sc3": "3 C at 2.21 Å, 10 Sc at 3.01 to 3.62 Å and 2 Ti at 3.12 Å", "Ti": "6 C (2 at 2.27 and 4 at 2.30 Å), 10 Sc (4 at 3.12, 4 at 3.19 and 2 at 3.28 Å) and 2 Ti at 3.27 Å [TiC₆ octahedron]", "C1": "5 Sc (2 at 2.21, 2 at 2.23 and 1 at 2.37 Å) and 1 Ti at 2.27 Å", "C2": "4 Sc (1 at 2.21, 1 at 2.29 and 2 at 2.33 Å) and 2 Ti at 2.30 Å"}, "lowest_mixture_of_other_formulas": [{"formula": "Sc4C3", "space_group": "I-43d", "share_of_atoms": 0.467, "formation_energy_eV_per_atom": -0.641, "structure_is_from": "the Materials Project"}, {"formula": "Sc2C", "space_group": "R-3m", "share_of_atoms": 0.35, "formation_energy_eV_per_atom": -0.579, "structure_is_by_analogy": true}, {"formula": "Ti6C5", "space_group": "C2/m", "share_of_atoms": 0.183, "formation_energy_eV_per_atom": -0.984, "structure_is_from": "Alexandria"}], "energy_above_that_mixture_meV_per_atom": 61}, "notes_on_the_results": {"notes": ["A rougher run with slight opposed spins ended close enough in energy to parallel spins that those may not be the lowest, so the kind of order isn't decided.", "Through its 4 C, Sc1 shares edges with 2 Sc and 2 Ti, and corners with 8 Sc (Sc–C–Sc 91 to 93°) and 4 Ti. Through its 4 C, Sc2 shares edges with 3 Sc and 2 Ti, and corners with 9 Sc (Sc–C–Sc 93 to 178°) and 1 Ti. Through its 3 C, Sc3 shares edges with 1 Sc and 2 Ti, and corners with 9 Sc (Sc–C–Sc 91 to 178°). Through its 6 C, Ti shares edges with 10 Sc and 2 Ti, and corners with 6 Sc.", "The formation energy is relative to hcp Sc (ferromagnetic in r²SCAN, unlike the real metal; the moments lower that metal by about 40 meV per Sc atom), ω-Ti (lower in r²SCAN than its usual form) and graphite.", "It has no gap, as the valence and conduction bands overlap, by at least 0.69 eV."]}, "run_times": {"relaxation_and_ground_state": ["The learned potential PET-MAD, first guess at the structure, which DFT may not use (10 atoms): 12 s on 4 vCPUs (Intel Xeon).", "r²SCAN single point, 2 runs (10 atoms): 10 s (288 k-points, light settings) and 16 s (80 k-points, spin-polarised) on 4 vCPUs (AMD EPYC).", "r²SCAN single point, 9 runs: from 9 s (10 atoms, 288 k-points, spin-polarised, light settings) to 33 s (20 atoms, 144 k-points, spin-polarised, light settings) on 16 vCPUs (AMD EPYC), summing to 3.0 min.", "r²SCAN relaxation, 2 runs (10 atoms, 288 k-points): 5 s (4 steps) and 23 s (spin-polarised, 5 steps) on 16 vCPUs (AMD EPYC).", "r²SCAN single point with band energies, 3 runs (10 atoms, 648 k-points, spin-polarised): from 14 s (bands at 26 k-points) to 29 s (bands at 404 k-points) on 16 vCPUs (AMD EPYC), summing to 62 s.", "Together these used 75 vCPU-minutes."]}}